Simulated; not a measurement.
{"formula": "CaV4O10", "space_group": "Pmm2", "property": "Bader charges", "method": {"name": "r²SCAN+U (U = 1 eV on V), with Bader's analysis of the density", "program": "our DFT code", "known_error": "In our tests on over 100 crystals, our DFT code's and VASP's mean charges of an element differed by 0.01 e in the median, and by about 0.3 e at most, in perchlorates, where our DFT code's match a calculation with all the electrons."}, "notes": ["Sites are numbered by element in the order of the structure's list, and are given only where an element's atoms differ by 0.05 e or more.", "A Bader charge is not an oxidation state: in a salt it's usually smaller, and in an alloy it also counts how the atoms share the space.", "Our own script averages the atoms' charges, and gives any maximum of the density on a bond between two like atoms of a non-metal or metalloid to those atoms.", "The remaining notes are on the crystal's structure and ground state.", "r²SCAN+U can choose the wrong magnetic order, or give one to a crystal that really has none.", "A U can give moments to a compound with one d electron that really has none, as it does the metal SrVO₃, and VO₂, whose ions really pair."], "caution": "The crystal's structure or ground state is in some doubt; see the notes after the results.", "values": {"mean_charges_e": {"Ca": 1.64, "V": 2.23, "O": -1.06}, "charges_of_unlike_sites_e": {"V1": 2.32, "V2": 2.14, "O1": -0.99, "O2": -1.27, "O3": -1.23, "O4": -0.73, "O5": -1.05, "O6": -1.13}, "mean_basin_volumes_Å3": {"Ca": 11.7, "V": 7.4, "O": 14.9}}, "structure": {"cell": {"a": 3.578, "b": 11.289, "c": 4.816}, "sites": [["Ca", "1a", 0, 0, 0], ["V", "2g", 0, 0.3492, 0.2222], ["V", "2h", 0.5, 0.1552, 0.462], ["O", "1b", 0, 0.5, 0.3279], ["O", "1c", 0.5, 0, 0.3097], ["O", "2g", 0, 0.1768, 0.3204], ["O", "2g", 0, 0.3504, 0.8956], ["O", "2h", 0.5, 0.1274, 0.7976], ["O", "2h", 0.5, 0.3217, 0.3344]], "relaxed_in": "r²SCAN+U (U = 1 eV on V)", "starting_structure": "a calculated one from the Alexandria database"}, "ground_state": {"method": "r²SCAN+U", "program": "our DFT code", "energy_above_hull_meV_per_atom": 37, "magnetic_order": "antiferromagnetic"}, "notes_on_the_results": {"notes": ["The remaining notes are on the crystal's structure and ground state.", "Learned potentials relaxed some other structures of this formula and put them higher, and DFT didn't calculate them, so one may still be lower."]}, "run_times": {"this_property": ["Our DFT code, r²SCAN+U single point with Bader charges (30 atoms, 256 k-points, spin-polarised): 2.2 min on 16 vCPUs (AMD EPYC)."]}}